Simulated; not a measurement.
{"subject": "Diffusion of one Hf adatom on Fe(110)", "series": ["Adatoms on Fe(110), in which the adatom changes", "Hf adatoms on metals' bcc (110) faces, in which the substrate's metal changes"], "substrate": "The cell has Fe₆₄ and one adatom, in 9.91 × 9.91 Å at 109°, and is 21.6 Å high. It was cut from the bcc crystal (a = 2.861 Å in RPBE), with close-packed rows along x, and its lowest 32 atoms are held. In RPBE the slab's moments of over 0.3 μB are all parallel. The clean slab was relaxed in each semilocal method, also from one random shake, which found nothing lower by over 0.02 eV. No other reconstruction was tried, whatever the real face does.", "method": {"RPBE": "Plane-wave PAW in the DFT code, with a cutoff of 420 eV (the middle of a smooth one), 3 × 3 k-points centred on Γ, Gaussian smearing of 0.15 eV extrapolated to zero, and a dipole correction. Spin is collinear, with a free moment. Each site and saddle is converged to 0.03 eV/Å on DFT's own forces, and each saddle's DFT curvature along its path is negative or nearly zero, unless a doubt says otherwise. Forces had an SCF tolerance of 1e-6 eV an atom, which is looser than the default. Each energy had the default, and the program's search for lower electronic states. In a magnetic slab that search keeps the order of the slab's moments.", "r²SCAN+rVV10": "Converged in the same way at its own lattice constant (-0.2%), with a cutoff of 510 eV. Its points began at RPBE's, and it had no search of its own for other sites or paths.", "search": "The learned potential PET-OMat-S v1.0.0, corrected to this case's 12 RPBE points, proposed the structures. From 6 unlike places it found 1 site and traced 2 paths between sites, and 2 exchanges with one surface atom, of which DFT followed the lowest if it came within about 0.6 eV of the hops. Every energy here is DFT's, but which sites a saddle joins, and the stability of each point in other directions, rest on that corrected potential. An exchange that DFT didn't follow can still end far below the adatom's lowest site.", "left_out": "The energies have no zero-point or thermal part, and no spin–orbit coupling. The cell is neutral, and the surface has no defects but those named."}, "known_errors": ["Against 87 measured barriers on flat faces, mostly of metals, r²SCAN+rVV10's median error is 26% (0.08 eV), more often too high than too low, which misses our mark of 20%. Between cases that share an adatom or a substrate and differ by over 0.1 eV, it has the right order in 169 of 186 pairs, with a mean error of 47% of the mean difference. The measurements have errors too, and those of different laboratories sometimes differ severalfold. On the 67 that all three have, the median errors are 25% in r²SCAN+rVV10, 26% in PBEsol and 19% in RPBE.", "Against 26 measured adsorption energies of metal atoms, nearly all on metals, r²SCAN+rVV10's median error is 26% (0.53 eV; always guessing the measured median gives 15%), and it binds too strongly in 21. That misses our mark of 10%.", "A harder search from other starts, begun on another potential, was made for 24 random cases of this sort. It changed none of 31 barriers by over 0.03 eV, and 2 more had a value in only one of the searches. Rearranged structures are only met by chance, and it met one over 0.1 eV below the usual search's lowest in 1 of those cases. In one its lowest site was 1.6 eV (20%) higher.", "In 15 random cases on flat metals, two more layers with a finer k-mesh and more vacuum changed barriers by a mean of 0.01 eV (2% of their mean size) and at most 0.03 eV, and adsorption energies by a mean of 0.04 eV (1% or less of their mean size) and at most 0.14 eV. In 1 case the larger cell gave no barrier. In one more the two cells' lowest sites were unlike structures, 2.8 eV apart.", "In 11 random cases on flat metals, a wider cell changed barriers by a mean of 0.01 eV (3% of their mean size) and at most 0.07 eV, and adsorption energies by a mean of 0.04 eV (1% of their mean size) and at most 0.11 eV. In one more the two cells' lowest sites were unlike structures, 1.1 eV apart."], "meanings": "An adsorption energy is from the clean slab and the free atom, and is negative where the atom binds. A barrier for hopping is the highest saddle on the lowest route that was found from the adatom's lowest site to a copy of it, less that site's energy. A structure counts as rearranged, and not as a site, if an atom of the slab has left its place, or if the adatom lies over 2 Å below where it would touch the slab from above (by covalent radii).", "energies_eV": {"barrier for hopping, in the easiest direction": {"RPBE": 0.185, "r²SCAN+rVV10": 0.243}, "adsorption energy": {"RPBE": -5.968, "r²SCAN+rVV10": -6.599}}, "rates_per_second": {"about": "At 25, 100, 250 and 400 °C, for crossing one copy of that saddle from the site that its barrier counts from, by transition-state theory with no tunnelling or recrossing. Every method takes RPBE's prefactors, which treat the adatom alone, on a held slab, as a quantum harmonic oscillator. The prefactors haven't been checked against measurements, and an error of 0.1 eV in a barrier changes a rate 49-fold at 25 °C and 5.6-fold at 400 °C.", "hopping, in the easiest direction": {"prefactor": "9.8e11, 9.8e11, 9.8e11, 9.8e11 (from vibrations of 1.2, 1.4 and 4.4 THz at the site, and 1.6 and 4.6 THz across the saddle)", "RPBE": "7.3e8, 3.1e9, 1.6e10, 4.0e10", "r²SCAN+rVV10": "7.6e7, 5.1e8, 4.5e9, 1.5e10"}}, "routes_in_RPBE": {"barrier for hopping, in the easiest direction": "Routes of this height span the whole plane. On the corrected potential one of them has 1 move, of 2.5 Å, and advances by (0.8, -2.3) Å."}, "sites_and_saddles_in_RPBE": {"lowest site": {"place": "a long bridge (the lattice's own site)", "nearest_neighbours_A": "2 Fe at 2.40, 2 Fe at 2.70", "height_over_the_clean_slab's_outermost_atom_A": 1.81, "most_displaced_atom_of_the_slab": "Fe, by 0.10 Å", "adatom's_Bader_charge_e": 0.83, "adatom's_Hirshfeld_moment_muB_along_the_top_layer's": -0.65, "change_in_the_work_function_eV": -0.83, "atoms_around_the_adatom_A": "Hf 0.00 0.00 0.00; Fe -0.85 -1.19 -1.90; Fe 0.84 1.20 -1.90; Fe 1.64 -1.15 -1.81; Fe -1.64 1.16 -1.81; Fe 0.00 0.01 -3.88; Fe 0.02 -3.47 -1.76; Fe 3.28 1.14 -1.76; Fe -3.28 -1.13 -1.76; Fe -0.03 3.48 -1.76"}, "saddle of the hop": {"energy_over_the_lowest_site_eV": 0.185, "place": "a short bridge", "nearest_neighbours_A": "2 Fe at 2.34", "height_over_the_clean_slab's_outermost_atom_A": 1.81, "most_displaced_atom_of_the_slab": "Fe, by 0.15 Å", "adatom's_Bader_charge_e": 0.84, "adatom's_Hirshfeld_moment_muB_along_the_top_layer's": -0.61, "change_in_the_work_function_eV": -0.81, "adatom's_rough_share_of_the_motion_along_the_path": 0.93, "atoms_around_the_adatom_A": "Hf 0.00 0.00 0.00; Fe -1.30 -0.02 -1.94; Fe 1.30 0.02 -1.94; Fe -0.40 -2.28 -1.78; Fe 0.40 2.29 -1.78; Fe 2.05 -2.29 -1.76; Fe -2.05 2.29 -1.76; Fe 0.40 -1.18 -3.87; Fe -0.40 1.18 -3.87; Fe -2.87 -2.31 -1.78; Fe 2.87 2.31 -1.78; Fe -3.72 0.02 -1.77; Fe 3.72 -0.02 -1.77"}}, "clean_surface": {"work_function_eV": {"RPBE": 4.62, "r²SCAN+rVV10": 4.99}, "top_layer's_d_band_centre_from_the_Fermi_level_eV": {"RPBE": {"Fe": -0.7}}, "largest_Hirshfeld_moment_of_an_atom_muB": {"RPBE": 2.73, "r²SCAN+rVV10": 2.88}}, "free_atom": {"moment_muB": {"RPBE": 2.0, "r²SCAN+rVV10": 2.0}}, "run_times": ["r²SCAN+rVV10 relaxation of a bulk metal in the DFT code (1 atoms): 10 s on 8 vCPUs (AMD EPYC).", "r²SCAN+rVV10 relaxation of a clean slab (64 atoms): 313 s on 16 vCPUs (AMD EPYC).", "RPBE relaxation of a bulk metal in the DFT code (1 atoms): 7 s on 8 vCPUs (AMD EPYC).", "RPBE relaxation of a clean slab, 2 runs (64 atoms): 170 to 349 s each on 16 vCPUs (Intel Xeon).", "search for sites and paths on the learned potential PET-OMat-S v1.0.0 (65 atoms): 161 s on 8 vCPUs (AMD EPYC).", "RPBE single points that steer the search in the DFT code, 3 runs (65 atoms): 23 to 32 s each on one H100.", "search for sites and paths on the learned potential PET-OMat-S v1.0.0, corrected to the DFT points so far, 2 runs (65 atoms): 184 to 195 s each on 8 vCPUs (AMD EPYC, Intel Xeon).", "RPBE points that settle a minimum, and its search for lower states, in the DFT code (65 atoms): 33 s on one H100.", "RPBE points that settle a saddle, and its search for lower states, in the DFT code (65 atoms): 35 s on one H100.", "RPBE single point of a clean slab, with the search for lower states, in the DFT code (64 atoms): 142 s on 16 vCPUs (AMD EPYC).", "RPBE states of a free atom in the DFT code (1 atoms): 27 s on 8 vCPUs (AMD EPYC).", "RPBE single points for the adatom's vibrations in the DFT code, 2 runs (65 atoms): 26 to 44 s each on one H100.", "r²SCAN+rVV10 single point of a clean slab, with the search for lower states, in the DFT code (64 atoms): 958 s on 16 vCPUs (Intel Xeon).", "r²SCAN+rVV10 states of a free atom in the DFT code (1 atoms): 101 s on 8 vCPUs (AMD EPYC).", "r²SCAN+rVV10 points that settle a minimum, and its search for lower states, in the DFT code (65 atoms): 64 s on one H100.", "r²SCAN+rVV10 points that settle a saddle, and its search for lower states, in the DFT code (65 atoms): 54 s on one H100."]}